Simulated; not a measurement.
{"formula": "CaAgAu", "space_group": "C2/m", "property": "relaxed structure and formation energy", "method": {"name": "r²SCAN", "program": "dft", "known_error": "On alloys and other crystals with few anions or none in our tests, it missed measured formation enthalpies by 0.05 eV per atom and volumes by 1.5% on average. Its competing phases and elements may have used any of our builds. Put on one zero, their energies agreed within 0.13 meV per atom in nine of ten, but about one magnetic run in fifty ended in another state."}, "notes": ["A learned potential took the relaxation's first steps, and DFT finished it. No distortion of lower symmetry was looked for, except any that an order of spins or orbitals brings, so the crystal may be unstable against one.", "The values with spin–orbit coupling rest on a further run, with no atom moved. All the others leave it out.", "The hull is built from a list of measured and predicted phases of these elements, in the same method. Most of those were relaxed by a learned potential and then loosely by DFT, which in a few left the potential's cell as it was.", "In our tests the cohesive energies of 22 transition metals missed by 0.4 eV per atom on average, and a compound carries its elements' errors in proportion.", "The states at the Fermi level are averaged over about 0.1 eV.", "The formation energy is relative to fcc Ca, fcc Ag and fcc Au."], "values": {"formation_energy_eV_per_atom": -0.552, "energy_above_hull_meV_per_atom": 27, "cohesive_energy_eV_per_atom": 3.34, "band_gap_eV": 0.0, "states_at_fermi_level_per_eV_per_atom": 0.32, "unenhanced_sommerfeld_coefficient_mJ_per_K2_per_mol_of_atoms": 0.75, "density_g_per_cm3": 8.45, "volume_Å3_per_atom": 22.59, "magnetic_order": "none", "formation_energy_with_spin_orbit_eV_per_atom": -0.554, "band_gap_with_spin_orbit_eV": 0.0, "states_at_fermi_level_with_spin_orbit_per_eV_per_atom": 0.33, "dimensions_of_bonding": 3, "is_polar": false, "nearest_neighbours_Å": {"Ag–Ag": 2.74, "Ag–Au": 2.74, "Ca–Au": 3.07}, "neighbours": {"Ca": "6 Au (1 at 3.07, 4 at 3.22 and 1 at 3.62 Å), 6 Ag at 3.21 to 3.40 Å and 2 Ca at 3.58 and 3.74 Å", "Ag": "1 Ag at 2.74 Å, 3 Au (2 at 2.74 and 1 at 2.90 Å) and 6 Ca at 3.21 to 3.40 Å", "Au": "3 Ag (2 at 2.74 and 1 at 2.90 Å), 1 Au at 2.74 Å and 6 Ca (1 at 3.07, 4 at 3.22 and 1 at 3.62 Å)"}, "lowest_mixture_of_other_formulas": [{"formula": "CaAu", "space_group": "P2_1/m", "share_of_atoms": 0.667, "formation_energy_eV_per_atom": -0.853, "structure_is_by_analogy": true}, {"formula": "Ag", "share_of_atoms": 0.333}], "energy_above_that_mixture_meV_per_atom": 17}, "structure": {"cell": {"a": 10.65, "b": 4.593, "c": 7.155, "beta": 129.22}, "sites": [["Ca", "4i", 0.0471, 0, 0.2998], ["Ag", "4i", 0.3407, 0, 0.9029], ["Au", "4i", 0.3378, 0, 0.3052]], "relaxed_in": "r²SCAN", "before_relaxation": {"source": "a calculated one from the Open Quantum Materials Database", "space_group": "C2/m", "cell": {"a": 10.771, "b": 4.691, "c": 7.113, "beta": 130.2}, "sites": [["Ca", "4i", 0.0417, 0, 0.2943], ["Ag", "4i", 0.3398, 0, 0.8958], ["Au", "4i", 0.3342, 0, 0.3047]]}}, "notes_on_the_results": {"notes": ["The crystal lies 27 meV per atom above another structure of this formula, one built by analogy with a form of CaAuCd, in space group Pnma. That structure has a formation energy of −0.579 eV per atom and 22.4 Å³ per atom, and is listed with 12 atoms in its primitive cell. On its own mesh of k-points, that structure's gap is zero in r²SCAN.", "The relaxed crystal is itself among the listed phases, one from OQMD.", "No lower state came from starting with parallel spins."]}, "run_times": {"relaxation_and_ground_state": ["The learned potential PET-MAD, first guess at the structure, which DFT may not use (6 atoms): 15 s on 4 vCPUs (AMD EPYC).", "r²SCAN single point, 5 runs (6 atoms): from 9 s (240 k-points, light settings) to 21 s (648 k-points) on 4 vCPUs (AMD EPYC), summing to 64 s.", "r²SCAN relaxation, 2 runs (6 atoms, 6 steps): 10 s (288 k-points) and 15 s (648 k-points) on 16 vCPUs (AMD EPYC).", "r²SCAN single point with band energies (6 atoms, 360 k-points, bands at 404 k-points): 9 s on 16 vCPUs (AMD EPYC).", "r²SCAN single point with density of states (6 atoms, 196 k-points, 1,568-point k-mesh for the density of states): 7 s on 16 vCPUs (AMD EPYC).", "r²SCAN+SOC single point with density of states (6 atoms, 196 k-points, 1,568-point k-mesh for the density of states): 36 s on 16 vCPUs (AMD EPYC).", "Together these used 26 vCPU-minutes."]}}